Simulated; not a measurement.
{"formula": "Li2Hg(HF2)F4", "space_group": "C2/m", "property": "altermagnetism and spin splitting", "method": {"name": "r²SCAN", "program": "dft", "known_error": "Its classing of a given order agreed with a second analysis for all 137 antiferromagnets in our tests, so it is as sure as the calculated order and structure."}, "notes": ["In the calculated order, spins are opposed in all of the Hg–Hg pairs at 4.52 Å and in none at 5.11 Å. The real crystal's pattern can be another.", "The values leave out spin–orbit coupling.", "The remaining notes are on the crystal's structure and ground state.", "r²SCAN can choose the wrong magnetic order, or give one to a crystal that really has none."], "values": {"is_altermagnet": false, "largest_spin_moment_within_a_sphere_μB": 0.32}, "structure": {"cell": {"a": 5.577, "b": 8.569, "c": 4.517, "beta": 95.95}, "sites": [["Li", "4g", 0, 0.3308, 0], ["Hg", "2c", 0, 0, 0.5], ["H", "2d", 0, 0.5, 0.5], ["F", "4i", 0.4019, 0, 0.267], ["F", "8j", 0.1626, 0.1696, 0.7752]], "relaxed_in": "r²SCAN", "starting_structure": "a calculated one from the Alexandria database"}, "ground_state": {"method": "r²SCAN", "program": "dft", "energy_above_hull_meV_per_atom": 4, "magnetic_order": "antiferromagnetic"}, "notes_on_the_results": {"notes": ["It isn't an altermagnet, since a translation takes one spin's atoms to the other's, which makes the two spins' bands the same at every k-point. None of the orders that were searched is one.", "The remaining notes are on the crystal's structure and ground state.", "At its size, the gap in r²SCAN is typically 20 to 40% too narrow, by our tests, and can be under half the real one."]}}